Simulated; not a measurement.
{"what": "the Hf 4f XPS line, atom by atom", "series": ["the Hf 4f line in this stack, by the atom's bonds and depth, with typical atoms of the commonest and the most unlike bondings", "the core lines of orthorhombic Hf₀.₅Zr₀.₅O₂(100) on amorphous SiO₂ and of stacks of the same bonding, by the share of Zr among Hf and Zr"], "stack": "orthorhombic HfO₂(100) on amorphous SiO₂", "model": "The clean cell has 261 atoms and is 11.3 × 11.3 Å in the plane. It repeats 13 Å of orthorhombic HfO₂ and 13 Å of amorphous SiO₂, with no vacuum. The periodic stack has 13 Å of orthorhombic HfO₂(100), at its own lattice, and 13 Å of amorphous SiO₂, with two abrupt interfaces and no hydrogen. The crystal's longest axis is normal to the interfaces, so it is polarised along them, and not across them. The glass was melted and quenched between the crystal's faces, with springs to keep the crystal whole, on the learned potential NEP89, and then annealed on the learned potential PET-MAD, while a restraint kept the layers from polarising along the normal. This one was chosen from 8 that r²SCAN relaxed, by their energies, gaps, built-in fields and odd coordinations. r²SCAN aged it by keeping whichever of 210 local disturbances lowered it, and relaxed its atoms and its period. It is one model of many possible local structures.", "method": "XPS binding energies by ΔSCF in VASP 6.6.1, with plane waves to 420 eV and PAW potentials, in the screened hybrid HSE06, the meta-GGA r²SCAN and the GGA PBEsol, each self-consistent. A binding energy is the total energy with one core electron taken from one atom, less the ground state's, with the atoms held. The valence electrons relax about the hole. The hole is spherical and has no spin, and the other core electrons are frozen, so there are no multiplets, spin–orbit splittings, satellites or widths. The structures were relaxed beforehand in our DFT code's HSE06. The runs have the one k-point (¼, ¼, ¼). The electron leaves the cell, and the hole's periodic images are removed by this study's own solution of Komsa and Pasquarello's model, with the layers' calculated optical permittivities. That leaves a lone hole at its nearest interface, with the thick layer on each side going on for ever, and with any layer of under 8.5 Å between them as it is. No layer has free carriers. The PAW files are Hf_sv_GW, O and Si_GW. VASP's warning from BRMIX comes once, as a charged cell's run starts from neutral atoms' densities, and is harmless there. Where mixing didn't settle, a run went on by direct minimisation, and any error from FEXCP is that first try's.", "known_errors": "Against measurements, this study's HSE06 values (r²SCAN's at metals) were off on average by 0.32 eV (28.4%) in 55 shifts of atoms at interfaces or defects (with the right sign in 50 of the 51 of 0.3 eV or more), 0.33 eV (12.1%) in 16 shifts between layers (with the right sign in 16 of the 16 of 0.3 eV or more) and 0.42 eV (42% of a typical shift of 1 eV) in 38 lines counted from another element's or from a metal's Fermi level. Our marks are 25% with nine right signs in ten for each of the first two groups, and 0.5 eV for the third. By those, the first misses. Without GeO₂'s values, whose miss led us to change Ge's PAW file, the first group was 0.29 eV (26.6%) off, and the first misses. 49 more measured values have no calculated one. A measured peak's assignment to a bonding is itself often inferred, and some were measured on another shell, as Ga's and Ge's 3d. As a test of the frozen core, HSE06's shifts between gas molecules were set against all-electron ΔSCF in PySCF: Hf 4f was, on average over 3 shifts, 0.29 eV (21%) too large. In r²SCAN, a cell of twice the area moved six shifts in three clean stacks by up to 0.04 eV (4% of a shift of 1 eV), and a 4 × 4 mesh of k-points by up to 0.01. A shift between two layers includes this model's interface dipole. Its error can only be judged from the band offsets, which have the functional's own error too. In our DFT code's HSE06 its barrier for holes from orthorhombic HfO₂ into amorphous SiO₂, as a mean over its interfaces, is 0.52 eV (52%) under the median of 2 laboratories' measurements.", "conventions": "A shift is positive where the binding energy is higher, and counts from a layer's mean line in the clean stack: Hf 4f from that of the orthorhombic HfO₂. A mean line is that of the layer's regular inner atoms, with their mean initial state and the mean screening of up to three of them. A shift's initial-state part is that of the core's Kohn–Sham level in the ground state, and its final-state part is the rest, which comes from how the hole is screened. Each binding energy is calculated as a difference from the same line in a gas. A shift uses no measured value. The valence edge of orthorhombic HfO₂ is its bulk's, at the layer's middle in the clean stack, in each functional's own bands, and a crystal's includes spin–orbit coupling. Its distance from this cell's last filled level is our DFT code's, with r²SCAN's for PBEsol. A measurement from the Fermi level is higher by that level's height over the edge. An IAO charge is an atom's charge in our DFT code's intrinsic atomic orbitals, in HSE06, without the hole. Atoms keep their numbers in the clean stack. A depth counts from the plane that divides two layers, which an interface's own atoms can lie on either side of. Interface 1 is orthorhombic HfO₂(100) under amorphous SiO₂. Interface 2 is orthorhombic HfO₂(100) over amorphous SiO₂.", "mean_lines": [{"line": "Hf 4f", "layer": "orthorhombic HfO₂", "inner_atoms": 30, "of_which_a_hole_counts_in_the_mean": 3, "shift_eV": "the zero", "Hf 4f binding energy from the valence edge of orthorhombic HfO₂, less that of gaseous HfF₄ from the vacuum, eV": {"HSE06": -11.65, "r²SCAN": -10.83, "PBEsol": -10.56}, "standard_deviation_of_their_initial_state_shifts_in_PBEsol_eV": 0.08, "slope_of_the_layer's_initial_state_shifts_along_z_in_PBEsol_eV_per_nm": 0.03, "part of the line that is screening by the other layers, in the continuum model, eV": 0.06}], "atoms_with_a_hole": [{"atom": "Hf33", "place": "4.0 Å into the orthorhombic HfO₂ from interface 1", "bonds_angstrom": {"O106": 2.018, "O97": 2.061, "O80": 2.096, "O82": 2.139, "O56": 2.157, "O61": 2.251, "O118": 2.34}, "iao_charge": 1.54, "Hf 4f shift, eV": {"HSE06": -0.07, "r²SCAN": -0.07, "PBEsol": -0.07}, "parts_of_PBEsol's_shift_eV": {"initial_state": -0.09, "final_state": 0.02}}, {"atom": "Hf48", "place": "0.9 Å into the orthorhombic HfO₂ from interface 1", "bonds_angstrom": {"O145": 2.038, "O197": 2.057, "O128": 2.058, "O241": 2.061, "O118": 2.194, "O107": 2.284}, "iao_charge": 1.65, "Hf 4f shift, eV": {"HSE06": 0.53, "r²SCAN": 0.49, "PBEsol": 0.48}, "parts_of_PBEsol's_shift_eV": {"initial_state": 0.31, "final_state": 0.17}}, {"atom": "Hf9", "place": "1.1 Å into the orthorhombic HfO₂ from interface 2", "bonds_angstrom": {"O123": 2.066, "O248": 2.084, "O230": 2.141, "O102": 2.189, "O188": 2.25, "O139": 2.327, "O112": 2.328, "O91": 2.438}, "iao_charge": 1.64, "Hf 4f shift, eV": {"HSE06": 0.43, "r²SCAN": 0.42, "PBEsol": 0.39}, "parts_of_PBEsol's_shift_eV": {"initial_state": 0.31, "final_state": 0.08}}, {"atom": "Hf5", "place": "1.2 Å into the orthorhombic HfO₂ from interface 2", "bonds_angstrom": {"O123": 1.996, "O249": 2.013, "O203": 2.035, "O116": 2.042, "O144": 2.081, "O104": 2.208}, "iao_charge": 1.57, "Hf 4f shift, eV": {"HSE06": -0.2, "r²SCAN": -0.2, "PBEsol": -0.17}, "parts_of_PBEsol's_shift_eV": {"initial_state": -0.38, "final_state": 0.21}}, {"atom": "Hf25", "place": "6.3 Å into the orthorhombic HfO₂ from interface 2", "bonds_angstrom": {"O55": 2.038, "O65": 2.116, "O88": 2.116, "O67": 2.121, "O53": 2.154, "O78": 2.23, "O79": 2.232}, "iao_charge": 1.55, "Hf 4f shift, eV": {"HSE06": -0.01, "r²SCAN": -0.01, "PBEsol": -0.01}, "parts_of_PBEsol's_shift_eV": {"initial_state": 0.0, "final_state": -0.01}}, {"atom": "Hf21", "place": "6.3 Å into the orthorhombic HfO₂ from interface 2", "bonds_angstrom": {"O58": 2.033, "O59": 2.115, "O66": 2.139, "O69": 2.139, "O85": 2.155, "O74": 2.234, "O77": 2.236}, "iao_charge": 1.56, "Hf 4f shift, eV": {"HSE06": 0.08, "r²SCAN": 0.07, "PBEsol": 0.07}, "parts_of_PBEsol's_shift_eV": {"initial_state": 0.08, "final_state": -0.01}}], "agreement_of_the_functionals_on_those_shifts": {"margin": 0.1, "all methods": {"on_each_atom's_sign": {"agree": 3, "disagree": 0, "too_close_to_tell": 3}, "on_each_pair's_order": {"agree": 11, "disagree": 0, "too_close_to_tell": 4}}, "r²SCAN against HSE06": {"on_each_atom's_sign": {"agree": 3, "disagree": 0, "too_close_to_tell": 3}, "on_each_pair's_order": {"agree": 12, "disagree": 0, "too_close_to_tell": 3}, "mean_difference": -0.01, "mean_absolute_difference_as_percent_of_the_mean_size": 4.5, "mean_absolute_difference_in_changes_between_atoms_as_percent_of_their_mean_size": 4.6}, "PBEsol against HSE06": {"on_each_atom's_sign": {"agree": 3, "disagree": 0, "too_close_to_tell": 3}, "on_each_pair's_order": {"agree": 11, "disagree": 0, "too_close_to_tell": 4}, "mean_difference": -0.0117, "mean_absolute_difference_as_percent_of_the_mean_size": 9.8, "mean_absolute_difference_in_changes_between_atoms_as_percent_of_their_mean_size": 10.1}}, "PBEsol's initial-state shifts of all the Hf atoms, with no hole": [{"layer": "orthorhombic HfO₂", "bonded_to": "six O", "atoms": 3, "mean_eV": -0.03, "range_eV": [-0.38, 0.31]}, {"layer": "orthorhombic HfO₂", "bonded_to": "seven O", "atoms": 45, "mean_eV": -0.05, "range_eV": [-0.68, 0.22]}, {"layer": "orthorhombic HfO₂", "bonded_to": "eight O", "atoms": 2, "mean_eV": 0.31, "range_eV": [0.31, 0.31]}], "median minutes for one hole on 32 CPUs, with each functional starting from the last one's orbitals": {"PBEsol": 5.7, "r²SCAN": 5.9, "HSE06": 33.8}, "run_times": ["single points of the ground state in VASP, in PBEsol, then r²SCAN, then HSE06 (261 atoms): 4,098 s on 32 vCPUs (Intel Xeon).", "single points with a core hole in VASP, in PBEsol, then r²SCAN, then HSE06, 6 runs (261 atoms): 2,187 to 4,456 s each on 32 vCPUs (AMD EPYC, Intel Xeon)."]}